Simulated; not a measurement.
{"formula": "BaFeO3", "space_group": "P6_3/mmc", "property": "relaxed structure and formation energy", "method": {"name": "r²SCAN+U (U = 2.5 eV on Fe)", "program": "dft", "known_error": "On oxides and halides with a U in our tests, it missed measured formation enthalpies by 0.03 eV per atom and volumes by 1% on average. Its competing phases and elements may have used any of our builds. Put on one zero, their energies agreed within 0.13 meV per atom in nine of ten, but about one magnetic run in fifty ended in another state."}, "notes": ["A learned potential took the relaxation's first steps, and DFT finished it. No distortion of lower symmetry was looked for, except any that an order of spins or orbitals brings, so the crystal may be unstable against one.", "The hull is built from a list of measured and predicted phases of these elements, in the same method. Most of those were relaxed by a learned potential and then loosely by DFT, which in a few left the potential's cell as it was.", "The energies of the metals with a U, and of O₂, F₂ and Cl₂, each have a shift that is fitted to measured formation enthalpies.", "A label such as Ba1 counts that element's sites, in the structure's order.", "A crystal with this formula and space group has been made, but this one began from another, predicted structure, and needn't have the same arrangement of atoms.", "The formation energy is relative to bcc Ba, Fe's fitted energy and O₂'s fitted energy.", "r²SCAN+U can choose the wrong magnetic order, or give one to a crystal that really has none."], "caution": "Some of these results are doubtful; see the notes after them.", "values": {"formation_energy_eV_per_atom": -2.179, "energy_above_hull_meV_per_atom": 28, "band_gap_eV": 0.0, "states_at_fermi_level_per_eV_per_atom": 0.08, "unenhanced_sommerfeld_coefficient_mJ_per_K2_per_mol_of_atoms": 0.18, "density_g_per_cm3": 6.13, "volume_Å3_per_atom": 13.07, "magnetic_order": "antiferromagnetic", "kind_of_order_is_decided_in_this_method": true, "net_moment_μB_per_formula_unit": 0.0, "dimensions_of_bonding": 3, "is_polar": false, "nearest_neighbours_Å": {"Fe–O": 1.95, "Ba–O": 2.84}, "neighbours": {"Ba1": "12 O (6 at 2.84 and 6 at 2.96 Å) [BaO₁₂ cuboctahedron]", "Ba2": "12 O at 2.85 Å [BaO₁₂ anticuboctahedron]", "Fe": "6 O at 1.95 Å [FeO₆ octahedron, angles 81 to 94°]", "O1": "2 Fe at 1.95 Å (180° apart) and 4 Ba (2 at 2.84 and 2 at 2.85 Å)", "O2": "2 Fe at 1.95 Å (82° apart) and 4 Ba (2 at 2.85 and 2 at 2.96 Å)"}, "shortest_distances_of_other_pairs_Å": {"Fe–Fe": 2.58, "Ba–Fe": 3.38}, "lowest_mixture_of_other_formulas": [{"formula": "BaFe2O4", "space_group": "Cmc2_1", "share_of_atoms": 0.7, "formation_energy_eV_per_atom": -2.172, "structure_is_from": "the Materials Project"}, {"formula": "BaO2", "space_group": "I4/mmm", "share_of_atoms": 0.3, "formation_energy_eV_per_atom": -2.186, "structure_is_from": "the Materials Project"}], "energy_above_that_mixture_meV_per_atom": -3}, "measured": ["Measured on BaFeO3 (perovskite type): density 6.303 g/cm³ (X-ray cell volume).", "Measured on BaFeO3 (cubic perovskite, Pm-3m): saturation moment per atom 0.7 μB (powder, in a saturating field, magnetisation).", "Measured on BaFeO3 (R3m): volume 13.08 Å³/atom (293 K, diffraction)."], "structure": {"cell": {"a": 5.684, "c": 9.342}, "sites": [["Ba", "2a", 0, 0, 0], ["Ba", "2c", "1/3", "2/3", 0.25], ["Fe", "4f", "1/3", "2/3", 0.6122], ["O", "6g", 0.5, 0, 0], ["O", "6h", 0.816, 0.632, 0.25]], "relaxed_in": "r²SCAN+U (U = 2.5 eV on Fe)", "before_relaxation": {"source": "a calculated one from the Alexandria database", "space_group": "P6_3/mmc", "cell": {"a": 5.765, "c": 9.523}, "sites": [["Ba", "2a", 0, 0, 0], ["Ba", "2c", "1/3", "2/3", 0.25], ["Fe", "4f", "1/3", "2/3", 0.6111], ["O", "6g", 0.5, 0, 0], ["O", "6h", 0.8168, 0.6336, 0.25]]}}, "notes_on_the_results": {"notes": ["The states at the Fermi level are averaged over about 0.1 eV. Its bands overlap so little that this average may be what gives it most of them, so they and the Sommerfeld coefficient are only rough.", "Through its 12 O, Ba1 shares faces with 8 Ba and 6 Fe, and corners with 6 Ba and 6 Fe. Through its 12 O, Ba2 shares faces with 6 Ba and 8 Fe, and corners with 12 Ba. Through its 6 O, Fe shares faces with 7 Ba and 1 Fe, and corners with 3 Ba and 3 Fe (Fe–O–Fe 180°).", "The crystal lies 28 meV per atom above another structure of this formula, in space group R3m. That structure has a formation energy of −2.208 eV per atom and 13.2 Å³ per atom, and is listed with 20 atoms in its primitive cell. On its own mesh of k-points, that structure's gap is 0.9 eV in r²SCAN+U (a full calculation may find another magnetic order, and a gap that differs by about 1 eV). The Materials Project or the COD lists a sample in that space group.", "The relaxed crystal is itself among the listed phases.", "Occupations of the d shells' natural orbitals, out of 1 for each spin, with U = 2.5 eV on Fe: Fe, majority 1.00 × 3, 0.87 × 2 and minority 0.33 × 2, 0.15 × 3.", "The electrons with a U may settle in several states, and this is the lowest that a search found in this cell.", "Any gap is under 0.05 eV, as the valence and conduction bands touch or nearly do.", "The crystal comes out as a metal with its U, which suits insulators: a U favours moments, and an order of charges or orbitals that would open a gap can be missed."]}, "run_times": {"relaxation_and_ground_state": ["The learned potential PET-OMat, first guess at the structure, which DFT may not use (20 atoms): 11 s on 4 vCPUs (Intel Xeon).", "r²SCAN+U single point, 19 runs (20 atoms, spin-polarised): from 17 s (32 k-points, light settings) to 1.7 min (48 k-points) on 4 vCPUs (Intel Xeon), summing to 14 min.", "r²SCAN+U single point, 6 runs (spin-polarised): from 16 s to 26 s (both of those: 40 atoms, 54 k-points, light settings) on 16 vCPUs (Intel Xeon), summing to 2.2 min.", "r²SCAN+U search for the lowest filling of the orbitals, 2 runs (20 atoms, 18 k-points, spin-polarised, light settings): 21 s to 5.7 min each on 4 vCPUs (Intel Xeon).", "r²SCAN+U relaxation, 2 runs (20 atoms, spin-polarised): 20 s (75 k-points, 4 steps) and 24 s (196 k-points, 5 steps) on 16 vCPUs (Intel Xeon).", "r²SCAN+U single point (20 atoms, 75 k-points, light settings): 13 s on 4 vCPUs (Intel Xeon).", "r²SCAN+U single point with band energies, 2 runs (20 atoms, 196 k-points, spin-polarised): 15 s (bands at 20 k-points) and 40 s (bands at 84 k-points) on 16 vCPUs (Intel Xeon).", "Together these used 2.4 vCPU-hours."]}}